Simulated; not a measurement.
{"formula": "Mo5GeB2", "space_group": "I4/mcm", "property": "plasma frequency and Fermi velocity", "method": {"name": "r²SCAN", "program": "The DFT code and BoltzTraP2 26.3.1", "known_error": "In our tests on 28 metals, its plasma frequencies missed the measured ones by 13% in the median and were mostly too high, most of all in the magnets Fe and FeSn, at 1.7 and 2.6 times the measured."}, "notes": ["BoltzTraP2 interpolated the bands from 1590 irreducible k-points. The sums over the Fermi surface are at 300 K, without spin–orbit coupling. The plasma frequency is Drude's, unscreened. All electrons are taken to have one mean free path λ, which isn't calculated. Correlations that make electrons heavier are left out."], "structure": {"cell": {"a": 6.07, "c": 11.158}, "sites": [["Mo", "4c", 0, 0, 0], ["Mo", "16l", 0.161, 0.661, 0.1369], ["Ge", "4a", 0, 0, 0.25], ["B", "8h", 0.3761, 0.8761, 0]], "relaxed_in": "r²SCAN", "starting_structure": "a calculated one, made by putting other elements into a structure from the Materials Project or the Crystallography Open Database and relaxing it with the learned potential PET-OMat"}, "values": {"plasma_frequency_eV": 4.73, "rms_fermi_velocity_1e5_m_per_s": 4.27, "resistivity_times_mean_free_path_1e-16_ohm_m2": 10.0, "lowest_plasma_frequency_eV": 4.67, "highest_plasma_frequency_eV": 4.84, "resistivity_times_mean_free_path_along_best_axis_1e-16_ohm_m2": 9.21, "resistivity_times_mean_free_path_along_worst_axis_1e-16_ohm_m2": 10.5}, "ground_state": {"method": "r²SCAN", "program": "dft", "energy_above_hull_meV_per_atom": 27, "magnetic_order": "none"}, "notes_on_the_results": {"notes": ["The plasma frequency is 4.67 eV in the ab plane and 4.84 along c, with a root mean square of 4.73. On their own k-mesh, these sums have 0.60 states per eV and atom at the Fermi level.", "The resistivity times λ is 10.5 × 10⁻¹⁶ Ω m² in the ab plane and 9.21 along c, with a harmonic mean of 10.0."]}, "run_times": {"this_property": ["r²SCAN single point with band energies, 10 runs (16 atoms, 245 k-points): from 7 s (bands at 100 k-points) to 37 s (bands at 795 k-points) on 16 vCPUs (AMD EPYC), summing to 4.2 min.", "BoltzTraP2, band interpolation and Boltzmann transport, 5 runs (16 atoms, 11 bands): from 4 s (50 irreducible k-points) to 18 s (1,590 irreducible k-points) on 4 vCPUs (AMD EPYC), summing to 41 s.", "Together these used 70 vCPU-minutes."]}}